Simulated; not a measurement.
{"formula": "TaCoSn", "space_group": "F-43m", "property": "elastic stiffness", "method": {"name": "r²SCAN, from the stresses under strains of about 1% with the atoms relaxed, at 0 K", "program": "dft", "known_error": "In our tests of r²SCAN on semiconductors and insulators without moments, the bulk modulus was typically 6% from the measured one (167 crystals), and the shear modulus 4%, mostly too high (57)."}, "notes": ["The constants are the independent ones, in Voigt's notation.", "The first three moduli are a polycrystal's, as Hill's means of Reuss's and Voigt's bounds, and they give the sound speeds and the Debye temperature. The hydrostatic bulk modulus is a single crystal's, in the limit of zero pressure. The minimum conductivity is Cahill's estimate of what vibrations alone would carry in the same solid fully disordered, at high temperature, and isn't the crystal's.", "An elastically stable crystal can still have unstable vibrations.", "The values leave out spin–orbit coupling.", "The remaining notes are on the crystal's structure and ground state.", "In an intermetallic compound, boride, carbide or silicide of a transition metal, the gap in r²SCAN can be too wide as well as too narrow."], "values": {"bulk_modulus_GPa": 180, "shear_modulus_GPa": 95.5, "young_modulus_GPa": 243, "poisson_ratio": 0.27, "elastically_stable": true, "elastic_constants_GPa": {"C11": 335, "C12": 102, "C44": 83.6}, "density_g_per_cm3": 11.5, "hydrostatic_bulk_modulus_GPa": 180, "bulk_modulus_bounds_GPa": [180, 180], "shear_modulus_bounds_GPa": [94.2, 96.8], "universal_anisotropy_index": 0.14, "bulk_over_shear_modulus": 1.88, "young_moduli_along_x_y_z_GPa": [288, 288, 288], "linear_compressibilities_along_x_y_z_per_TPa": [1.86, 1.86, 1.86], "longitudinal_sound_speed_km_per_s": 5.17, "transverse_sound_speed_km_per_s": 2.88, "mean_sound_speed_km_per_s": 3.21, "debye_temperature_K": 370, "minimum_lattice_thermal_conductivity_W_per_m_K": 0.91}, "structure": {"cell": {"a": 5.919}, "sites": [["Ta", "4a", 0, 0, 0], ["Co", "4c", 0.25, 0.25, 0.25], ["Sn", "4b", 0.5, 0.5, 0.5]], "relaxed_in": "r²SCAN", "starting_structure": "a calculated one from the Materials Cloud three-dimensional crystals database, as copied in the data set Massive Atomic Diversity"}, "ground_state": {"method": "r²SCAN", "program": "dft", "energy_above_hull_meV_per_atom": 0, "magnetic_order": "none"}, "run_times": {"this_property": ["r²SCAN relaxation in a fixed cell for the elastic constants, 2 runs (3 atoms, 7×7×7 k-mesh): 10 s (3 steps) and 11 s (4 steps) on 4 vCPUs (AMD EPYC)."]}}